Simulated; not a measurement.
{"formula": "YBO2Te", "space_group": "Cmc2_1", "property": "surface energy and band edges", "of": {"face": "(1 1 0)", "termination": "Te, with Y at 0.83 Å beneath it as cut"}, "method": {"name": "r²SCAN on a slab, with HSE06 for the band edges that are marked so", "program": "dft", "known_error": "In our tests on ten faces, ionisation energies were on average 0.4 eV off in HSE06 and 0.8 in r²SCAN, and up to 1.1 and 1.7 too low (MgO), and seven faces' affinities 0.3 and 0.4 eV off on average, and up to 0.9 and 1.2; the surface energy is untested."}, "notes": ["The cut breaks 5.4 Y–Te (3.05 Å) bonds per nm², for the two new faces together.", "The slab is bare and stoichiometric. A learned potential (PET-OMat) chose its cut and starting positions, from which r²SCAN relaxed it, with its middle held. A reconstruction may have been missed.", "The values leave out spin–orbit coupling.", "The remaining notes are on the crystal's structure and ground state.", "The gap in r²SCAN is typically 20 to 30% too narrow, by our tests."], "values": {"surface_energy_J_per_m2": 0.37, "ionisation_energy_eV": 4.93, "electron_affinity_eV": 3.28, "ionisation_energy_hse06_eV": 5.15, "electron_affinity_hse06_eV": 3.08, "gap_at_face_eV": 1.66, "tensile_surface_stress_averaged_over_directions_N_per_m": 0.4, "outer_atoms_move_out_from_slab_middle_A": {"Te": 0.0}}, "structure": {"cell": {"a": 6.101, "b": 16.483, "c": 4.229}, "sites": [["Y", "4a", 0, 0.1783, 0], ["B", "4a", 0, 0.0403, 0.4151], ["O", "4a", 0, 0.0308, 0.0871], ["O", "4a", 0, 0.1164, 0.5153], ["Te", "4a", 0, 0.3227, 0.5057]], "relaxed_in": "r²SCAN", "starting_structure": "a guess, made by putting other elements into another crystal's structure, and relaxing or resizing it with learned potentials", "slab": {"atoms": 40, "thickness_A": 22.9, "surface_cell": {"a": 4.23, "b": 8.79, "gamma": 90.0}}}, "ground_state": {"method": "r²SCAN", "program": "dft", "energy_above_hull_meV_per_atom": 0, "magnetic_order": "none"}, "run_times": {"this_property": ["The learned potential PET-OMat, first guess at the structure, which DFT may not use (10 atoms): 10 s on 4 vCPUs (AMD EPYC).", "The learned potential PET-OMat, screening and relaxations of candidate slabs, 3 runs (at most 128 atoms): from 47 s to 4.9 min (both of those: 1 face) on 16 vCPUs, summing to 10 min.", "r²SCAN relaxation in a fixed cell, 7 runs (cell with vacuum): from 14 s (40 atoms, 4 k-points, 6 steps) to 2.7 min (50 atoms, 4 k-points, 31 steps) on 16 vCPUs, summing to 6.0 min.", "r²SCAN single point, 7 runs (cell with vacuum): from 12 s (40 atoms, 15 k-points) to 31 s (50 atoms, 5 k-points) on 16 vCPUs, summing to 2.4 min.", "r²SCAN single point, 6 runs: from 13 s (10 atoms, 75 k-points) to 44 s (50 atoms, 3 k-points, cell with vacuum) on 4 vCPUs (Intel Xeon), summing to 2.5 min.", "r²SCAN single point with band energies, 3 runs (cell with vacuum): from 69 s (80 atoms, 5 k-points, bands at 15 k-points) to 89 s (60 atoms, 10 k-points, bands at 21 k-points) on 16 vCPUs, summing to 3.9 min.", "r²SCAN single point with band energies, 2 runs (10 atoms, bands at 1 k-point): 7 s (32 k-points) and 15 s (48 k-points) on 4 vCPUs (Intel Xeon).", "HSE06 single point with band energies (10 atoms, 48 k-points, bands at 1 k-point): 9 s on 16 vCPUs (AMD EPYC).", "HSE06 single point, 3 runs (cell with vacuum): from 48 s (30 atoms, 6 k-points) to 65 s (40 atoms, 3 k-points) on 16 vCPUs, summing to 2.7 min.", "Together these used 6.9 vCPU-hours.", "These runs were for 4 cuts of its faces together."]}}